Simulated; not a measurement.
{"formula": "C8H6EuNO8", "space_group": "P-1", "property": "magnetic ordering temperature, exchange couplings and magnons", "method": {"name": "r²SCAN+U (U = 5.4 eV on Eu) linear response, with a classical Monte Carlo", "program": "The DFT code and UppASD 6.0.2", "known_error": "Our tests had too few crystals with such spins to give its error."}, "notes": ["These values belong to the calculated collinear order, which may well not be the real one, and another order would have others.", "The spins are turned slightly, with all the electrons free to relax, and the energy is mapped on E = −Σ J e·e over pairs of unit vectors, so a positive J favours parallel spins.", "The response is on a k-mesh of 45 points, with 492 empty bands and a smearing of 0.05 eV.", "The Curie–Weiss temperature is much rougher than an ordering temperature, and can have the wrong sign where couplings compete.", "With the same couplings, quantum spins S would have mean-field and Curie–Weiss temperatures (S + 1)/S times as large as these classical ones.", "The model leaves out the spins' dipolar energy, which matters where they order at a few kelvin.", "With a U the couplings and magnons may still be too strong. Classical spins order too low, which can hide that in the temperature.", "The remaining notes are on the crystal's structure and ground state.", "r²SCAN puts Eu's filled 4f levels too high, which narrows the gap of a compound of divalent Eu or closes it, and its volume can be 5% too small. It also binds trivalent Eu too weakly, by about 0.6 eV for each Eu atom beyond its usual error, in our test against measurement.", "Beside the open 4f shell of trivalent Ce, Eu or Yb, the gap in r²SCAN+rVV10 usually opens at the 4f levels, and was 4 to 8 times too narrow in our tests on five oxides.", "r²SCAN+rVV10 can choose the wrong magnetic order, or give one to a crystal that really has none."], "caution": "Some of these results are doubtful; see the notes after them.", "structure": {"cell": {"a": 8.365, "b": 8.031, "c": 8.739, "alpha": 107.49, "beta": 113.25, "gamma": 89.42}, "sites": [["N", "2i", 0.0919, 0.3637, 0.2843], ["H", "2i", 0.0729, 0.1777, 0.8806], ["H", "2i", 0.1059, 0.6178, 0.6286], ["H", "2i", 0.2828, 0.3459, 0.1882], ["H", "2i", 0.3315, 0.7947, 0.9279], ["H", "2i", 0.3792, 0.8031, 0.5426], ["H", "2i", 0.3658, 0.6012, 0.4648], ["Eu", "2i", 0.3425, 0.2358, 0.6173], ["C", "2i", 0.0265, 0.2196, -0.0161], ["C", "2i", 0.0504, 0.9192, 0.5068], ["C", "2i", 0.0774, 0.6665, 0.7434], ["C", "2i", 0.147, 0.8231, 0.0474], ["C", "2i", 0.1444, 0.3133, 0.1511], ["C", "2i", 0.1984, 0.7622, 0.909], ["C", "2i", 0.2744, 0.9374, 0.2242], ["C", "2i", 0.459, 0.4376, 0.0307], ["O", "2i", 0.0396, 0.229, 0.5699], ["O", "2i", 0.2128, 0.0438, 0.3184], ["O", "2i", 0.2133, 0.9499, 0.5938], ["O", "2i", 0.2118, 0.4359, 0.4468], ["O", "2i", 0.3578, 0.3064, 0.9135], ["O", "2i", 0.4348, 0.9231, 0.2665], ["O", "2i", 0.4328, 0.711, 0.4848], ["O", "2i", 0.5023, 0.4781, 0.1937]], "relaxed_in": "r²SCAN+rVV10", "starting_structure": "a measured one from the Crystallography Open Database"}, "values": {"curie_temperature_K": null}, "ground_state": {"method": "r²SCAN+rVV10", "program": "dft", "energy_above_hull_meV_per_atom": 221, "magnetic_order": "ferromagnetic", "kind_of_order_is_decided_in_this_method": false}, "notes_on_the_results": {"notes": ["None of the figures below is given as a value, since its Eu has the moment of the trivalent ion, whose real orbital moment cancels its spin, so that the real crystal may lack the model's spins on Eu.", "In this calculation it is an insulator. Its spins are Eu 6.00 μB, with what they induce around them.", "The chief couplings in meV, each with the first atom's number of such neighbours: Eu–Eu −0.01 (1 at 4.99 Å), −0.01 (1 at 6.15 Å), −0.09 (1 at 6.24 Å), 0.00 (1 at 6.24 Å).", "All of one atom's couplings add up to: Eu −0.11 meV. The model fades them out between 7 and 14 Å, and each sum is of the faded ones, though the chief couplings are given whole.", "Cooled in UppASD, the model ends in another collinear order, 0.11 meV per spin below this order. In that state the Eu–Eu pairs at 4.99 Å that are parallel in this order have a mean cosine of −1.00, and the Eu–Eu pairs at 6.24 Å that are parallel in this order have a mean cosine of −1.00.", "In a classical Monte Carlo (UppASD) the cooled state orders at 0.11 K, against 0.44 K in mean field. That state isn't the collinear order that was calculated. Couplings from small turns may not hold so far from the calculated order, so they suggest only that turning some spins would lower it. The Curie–Weiss temperature is −0.42 K for these classical spins.", "In our tests this response put near neighbours' couplings up to about 4 meV too far in favour of the order that it started from. With couplings as weak as these, that can decide whether the order is stable, and raise its temperature and its magnons' energies and speeds.", "The remaining notes are on the crystal's structure and ground state.", "Its volume ends 5% smaller than in the measured structure from which it began.", "Its Eu has a moment of about 6 μB, which marks it as trivalent, or nearly so. The real trivalent ion has no moment in its ground state, since its orbital moment, which is left out here, cancels its spin. r²SCAN+rVV10 also puts its one empty majority-spin 4f level at or just above the Fermi level, which closes any real gap or makes it far too narrow.", "The magnetic order is undecided, since the lowest states are too close to rank with confidence."]}, "run_times": {"this_property": ["r²SCAN+U single point (48 atoms, 36 k-points, spin-polarised, light settings): 20 s on 16 vCPUs (AMD EPYC).", "r²SCAN+U single point with exchange couplings (48 atoms, 45 k-points, spin-polarised): 7.6 min on 32 vCPUs (Intel Xeon).", "UppASD, classical Heisenberg Monte Carlo temperature scan with the model's ground state (2 spins and 45 couplings per cell, supercells of some thousands of spins): 34 s on 16 vCPUs (AMD EPYC).", "Together these used 4.3 vCPU-hours."]}}